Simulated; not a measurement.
{"formula": "La6P2OSe3", "space_group": "C2/m", "property": "band gap", "method": {"name": "HSE06, without phonons or spin–orbit coupling", "program": "dft", "known_error": "In our tests HSE06 closed several narrow gaps, of up to 0.3 eV, and an optical one of 0.75 eV. A zero can also be false where the real crystal has a lower symmetry."}, "notes": ["The calculation keeps the crystal's symmetry, so it could miss a gap that needs orbitals or charges to order, or atoms to pair."], "values": {"band_gap_eV": 0.0}, "structure": {"cell": {"a": 18.373, "b": 4.17, "c": 8.437, "beta": 105.13}, "sites": [["La", "4i", 0.1481, 0, 0.0817], ["La", "4i", 0.1697, 0, 0.5761], ["La", "4i", 0.4991, 0, 0.7834], ["P", "4i", 0.3363, 0, 0.6696], ["O", "2a", 0, 0, 0], ["Se", "2c", 0, 0, 0.5], ["Se", "4i", 0.328, 0, 0.162]], "relaxed_in": "r²SCAN+rVV10", "starting_structure": "a calculated one from the Alexandria database"}, "ground_state": {"method": "r²SCAN+rVV10", "program": "dft", "energy_above_hull_meV_per_atom": 84, "band_gap_eV": 0.0, "magnetic_order": "none"}, "run_times": {"this_property": ["HSE06 single point with band energies (12 atoms, 80 k-points, bands at 11 k-points): 60 s on 32 vCPUs (Intel Xeon)."]}}